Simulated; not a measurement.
{"formula": "Y8CuSe4S3", "space_group": "R-3m", "property": "optical response and colour of a metal", "method": {"name": "r²SCAN", "program": "dft", "known_error": "In our tests on 21 metals, its reflectance near 633 nm missed the measured one by 4 percentage points in the median, but by 19 to 28 in copper, TiN and AuAl₂, and in an earlier test by 38 in VN."}, "notes": ["The spectrum is that of independent particles, without local fields or spin–orbit coupling. The free electrons' damping isn't calculated, but taken as 0.1 eV. The transitions between bands are smeared by 0.1 eV, and their lifetimes, which would smooth peaks and dips, are left out.", "A reflectance is a flat surface's at normal incidence, and the colour is that of its mirror reflection in daylight. They and ε are means over polarisations. The film is free-standing and has that mean ε, and the sunlight is AM1.5G. The sphere is far smaller than the wavelength, and a value for a range is a mean over photon energy.", "The lowest plasmon is taken as the first energy at which ε₁ rises through zero with an ε₂ under 2, or under 5 if that zero is sharp. The strongest peak of energy loss can lie far higher. Over 8 eV ε₁ often grazes zero, so the plasmon can be many eV wide, and another zero could have counted. Its energy hasn't been tested against measurement."], "values": {"unscreened_plasma_energy_of_free_electrons_eV": 3.14, "least_unscreened_plasma_energy_over_polarisations_eV": 2.88, "polarisation_of_plasmon_and_onset": "across c", "lowest_plasmon_eV": 16.87, "interband_onset_eV": null, "reflectance_percent": {"450 nm": 23, "550 nm": 39, "633 nm": 51, "650 nm": 52}, "permittivity_at_633_nm": {"ε1": -3.6, "ε2": 6.4}, "interband_ε2": {"0.5 eV": 43, "0.75 eV": 40, "1 eV": 27, "1.25 eV": 16, "1.5 eV": 10, "2 eV": 6.0, "3 eV": 3.4, "5 eV": 5.4}, "plasmonic_quality_−ε1/ε2_at_633_nm": 0.56, "colour_CIELAB": {"L*": 69, "a*": 7, "b*": 23, "C*": 24}, "sunlight_absorbed_by_an_opaque_piece_percent": 48, "daylight_through_a_10_nm_film_percent": 61, "width_of_hyperbolic_range_eV": 0.0, "absorption_of_a_small_sphere_in_water_um2_per_um3": {"400 to 700 nm": 34, "700 to 1350 nm": 9.9}, "mean_interband_ε2_from_800_to_2500_nm": 27}, "structure": {"cell": {"a": 7.99, "c": 19.879}, "sites": [["Y", "6c", 0, 0, 0.2567], ["Y", "18h", 0.1634, 0.8366, 0.077], ["Cu", "3a", 0, 0, 0], ["Se", "3b", 0, 0, 0.5], ["Se", "9d", 0.5, 0, 0.5], ["S", "9e", 0.5, 0, 0]], "relaxed_in": "r²SCAN", "starting_structure": "a calculated one from the Alexandria database"}, "ground_state": {"method": "r²SCAN", "program": "dft", "energy_above_hull_meV_per_atom": 8, "magnetic_order": "none"}, "notes_on_the_results": {"notes": ["The free electrons' plasma energy is 3.14 eV (3.3 across c and 2.9 along c). The plasmon is given for light polarised across c, where the crystal conducts best. That polarisation's ε₁ first rises through zero at 2.46 eV, but with an ε₂ of 3.7 that is too damped to count as a plasmon. With such a loss a zero counts only if its width is under a fifth of its energy, and this one's width is 1.01 eV. The lowest zero that is sharp, or has little loss, is the plasmon at 16.87 eV.", "Up to 8 eV, the mean ε₂ of the transitions between bands has a local peak of 7.5 at 5.7 eV. For light polarised across c, the ε₂ of the transitions between bands is already over 1 at 0.3 eV, the lowest energy that is looked at, so no onset is given. A clear window, in which it stays under 1 just above the plasmon, is looked for only where the plasmon lies under 5 eV.", "At 633 nm, depending on the polarisation, it reflects 53% across c and 45% along c, a contrast of 8 points.", "Between 0.5 and 5 eV, a small sphere of it in water absorbs with its most prominent peak at 2.24 eV, where its cross-section for each volume is 46 μm² per μm³ and ε is −2.0 + 4.3i for the polarisation that absorbs most. The sphere's plasmon needs ε₁ near −3.5 and a small ε₂.", "From 7.41 eV to 7.81 eV, ε₁ is negative for one polarisation and positive for another, and that is the widest of several such stretches. But to count as hyperbolic it has to be larger in size than ε₂ in both, and no such range is 0.05 eV wide. Within that stretch it comes nearest at 7.61 eV, where ε is 0.28 + 6.0i across c and −0.31 + 6.5i along c."]}, "run_times": {"this_property": ["r²SCAN single point with independent-particle optics (16 atoms, 6×6×6 k-mesh, 239 bands, k·p interpolation between the k-points): 3.5 min on 4 vCPUs (AMD EPYC)."]}}